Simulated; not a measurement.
{"formula": "K2Hg3IrO6", "space_group": "C2/m", "property": "electric field gradients and quadrupole couplings", "method": {"name": "r²SCAN", "program": "dft", "known_error": "These runs use the DFT code's usual PAW data, as the ground state did."}, "notes": ["The gradients are for atoms at rest. Vzz is the tensor's principal value of largest size. A coupling is the size of eQVzz/h, for the isotope's tabulated quadrupole moment Q (Stone, IAEA, INDC(NDS)-0833, 2021). A site's number counts its element's sites in the structure's order.", "Spin–orbit coupling is left out, which can move the gradients at and beside Hg and Ir. In our tests it moved some heavy elements' by next to nothing, and Bi's in Bi₂Se₃ by over half.", "The gradients are those of the magnetic state, whose order, uneven filling of the orbitals or slight distortion can give a site a gradient or an asymmetry that the structure's symmetry forbids. Where it makes a site's atoms differ, the largest is given. An NQR line leaves out the hyperfine field of that order, which would split it.", "The gradient at Ir depends on how its open d shell is filled, which spin–orbit coupling, left out here, can change. In our tests on four salts of Fe with nearly degenerate d orbitals, the splittings were mostly 1.6 to 3 times too large.", "The remaining notes are on the crystal's structure and ground state.", "Without a U, r²SCAN can turn an insulating oxide or halide with moments into a metal.", "The magnetic orders were compared without spin–orbit coupling, which is strong on Ir, and can change which is lowest.", "r²SCAN can give a metal moments that are too large, or that the real one lacks, and can choose the wrong order."], "caution": "Some of these results are doubtful; see the notes after them.", "structure": {"cell": {"a": 6.017, "b": 11.289, "c": 5.867, "beta": 108.61}, "sites": [["K", "4g", 0, 0.176, 0], ["Hg", "2c", 0, 0, 0.5], ["Hg", "4h", 0, 0.3586, 0.5], ["Ir", "2b", 0, 0.5, 0], ["O", "4i", 0.2838, 0, 0.1817], ["O", "8j", 0.1892, 0.3805, 0.2348]], "relaxed_in": "r²SCAN", "starting_structure": "a calculated one from the Alexandria database"}, "values": {"sites": {"K": {"Vzz_1e21_V_per_m2": -2.51, "asymmetry": 0.45, "isotope": "39K", "quadrupole_coupling_size_MHz": 3.66, "highest_NQR_line_MHz": 1.89}, "Hg1": {"Vzz_1e21_V_per_m2": 33.8, "asymmetry": 0.8, "Vzz_axis": "at 88° to its shortest bond (to O)", "isotope": "201Hg", "quadrupole_coupling_size_MHz": 316, "highest_NQR_line_MHz": 174}, "Hg2": {"Vzz_1e21_V_per_m2": -38.5, "asymmetry": 0.26, "Vzz_axis": "towards a neighbouring O", "isotope": "201Hg", "quadrupole_coupling_size_MHz": 360, "highest_NQR_line_MHz": 182}, "Ir": {"Vzz_1e21_V_per_m2": -10.4, "asymmetry": 0.65, "isotope": "191Ir", "quadrupole_coupling_size_MHz": 206, "highest_NQR_line_MHz": 110}, "O1": {"Vzz_1e21_V_per_m2": 5.28, "asymmetry": 0.22, "isotope": "17O", "quadrupole_coupling_size_MHz": 3.27, "highest_NQR_line_MHz": 0.972}, "O2": {"Vzz_1e21_V_per_m2": -7.17, "asymmetry": 0.93, "isotope": "17O", "quadrupole_coupling_size_MHz": 4.44, "highest_NQR_line_MHz": 1.19}}}, "ground_state": {"method": "r²SCAN", "program": "dft", "energy_above_hull_meV_per_atom": 71, "magnetic_order": "antiferromagnetic", "kind_of_order_is_decided_in_this_method": false}, "notes_on_the_results": {"notes": ["The gradient at Ir is less sure than the known error says.", "At K, Ir, O1 and O2, a coarser mesh of k-points may change the gradient by up to a quarter, or by 0.04 × 10²¹ V/m² where it is small.", "We haven't compared a gradient at Hg1 and Hg2 with measurement, so the known error doesn't cover it.", "Where the asymmetry is near 1, Vzz's sign and axis say little.", "The remaining notes are on the crystal's structure and ground state.", "We don't give the band gap with spin–orbit coupling, which is in doubt."]}, "run_times": {"this_property": ["r²SCAN single point with electric field gradients (24 atoms, 540 k-points, spin-polarised): 4.0 min on 16 vCPUs (Intel Xeon).", "r²SCAN single point with electric field gradients on a coarser k-mesh as a check (24 atoms, 256 k-points, spin-polarised): 79 s on 16 vCPUs (Intel Xeon).", "Together these used 84 vCPU-minutes."]}}